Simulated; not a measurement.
{"formula": "AgZnNiF6", "space_group": "C2/c", "property": "surface energy and band edges", "of": {"face": "(0 1 1)", "termination": "F, with 2 F at 0.40 Å beneath it as cut"}, "method": {"name": "r²SCAN+U (U = 2.4 eV on Ni) on a slab, with HSE06 for the band edges that are marked so", "program": "dft", "known_error": "Magnets with a gap are untested, and on ten faces of other crystals ionisation energies were on average 0.8 eV too low in r²SCAN and 0.4 eV off in HSE06, and up to 1.7 and 1.1 too low. No slab in those tests had a U."}, "notes": ["The slab was started in the crystal's magnetic order, and no other was tried at the face.", "The band edges are the crystal's own, and leave out the face's states in the gap.", "The moments are sizes, for each element's outermost atoms, however deep those lie. Each is within a sphere whose radius is about 0.4 of its atom's shortest bond, so a change in that bond at the face changes the value by that alone.", "The cut breaks 5.9 Ag–F (2.13 to 2.50 Å), 2.9 Ni–F (2.00 Å) and 2.9 Zn–F (2.06 Å) bonds per nm², for the two new faces together.", "With a U, the d or f electrons at a face may have several states, and no other was sought.", "The slab is bare and stoichiometric. A learned potential (PET-OMat) chose its cut and starting positions, from which r²SCAN+U relaxed it, with its middle held. A reconstruction may have been missed.", "The remaining notes are on the crystal's structure and ground state.", "r²SCAN+U can choose the wrong magnetic order, or give one to a crystal that really has none."], "caution": "The crystal's structure or ground state is in some doubt; see the notes after the results.", "structure": {"cell": {"a": 5.152, "b": 9.213, "c": 9.528, "beta": 91.56}, "sites": [["Ag", "4a", 0, 0, 0], ["Zn", "4e", 0, 0.3167, 0.25], ["Ni", "4e", 0, 0.6482, 0.25], ["F", "8f", 0.1596, 0.4864, 0.363], ["F", "8f", 0.1832, 0.1534, 0.3682], ["F", "8f", 0.1872, 0.2013, 0.8585]], "relaxed_in": "r²SCAN+U (U = 2.4 eV on Ni)", "starting_structure": "a calculated one from the Alexandria database", "slab": {"atoms": 108, "thickness_A": 19.9, "surface_cell": {"a": 5.15, "b": 13.25, "gamma": 88.9}}}, "values": {"surface_energy_J_per_m2": 0.48, "ionisation_energy_eV": 7.73, "electron_affinity_eV": 7.1, "ionisation_energy_hse06_eV": 8.68, "electron_affinity_hse06_eV": 6.59, "gap_at_face_eV": 0.46, "empty_surface_states_below_conduction_bottom_eV": 0.18, "tensile_surface_stress_averaged_over_directions_N_per_m": 1.1, "outer_atoms_move_out_from_slab_middle_A": {"F": -0.1}, "moment_within_spheres_of_topmost_atoms_μB": {"Ni": 1.65, "Ag": 0.53}, "their_moment_within_spheres_in_the_crystal_μB": {"Ni": 1.69, "Ag": 0.56}}, "ground_state": {"method": "r²SCAN+U", "program": "dft", "energy_above_hull_meV_per_atom": 32, "magnetic_order": "ferrimagnetic", "kind_of_order_is_decided_in_this_method": false}, "notes_on_the_results": {"notes": ["The remaining notes are on the crystal's structure and ground state.", "The crystal's relaxation began in space group P-31c with 18 atoms in the primitive cell, and didn't keep that symmetry.", "The magnetic order is undecided, since the lowest states are too close to rank with confidence.", "The gap depends on the order: in r²SCAN+U and on the same k-points, another state, with opposed spins and no net moment, has a gap that is 0.15 eV wider.", "The crystal has moments on Ag, which has no U, and in our tests on such compounds the gap in r²SCAN+U was typically a third of HSE06's."]}, "run_times": {"this_property": ["The learned potential PET-OMat, first guess at the structure, which DFT may not use (36 atoms): 9 s on 4 vCPUs (AMD EPYC).", "The learned potential PET-OMat, screening and relaxations of candidate slabs, 5 runs: from 12 s (at most 96 atoms) to 8.5 min (at most 197 atoms, 11 faces) on 16 vCPUs, summing to 14 min.", "r²SCAN+U relaxation in a fixed cell, 9 runs (spin-polarised, cell with vacuum): from 1.9 min (72 atoms, 15 k-points, 4 steps) to 8.7 min (180 atoms, 12 k-points, 7 steps) on 16 vCPUs, summing to 44 min.", "r²SCAN+U single point, 16 runs (spin-polarised): from 44 s (36 atoms, 108 k-points) to 22 min (180 atoms, 24 k-points, cell with vacuum) on 16 vCPUs, summing to 74 min.", "r²SCAN+U single point with band energies, 4 runs (spin-polarised): from 8 s (18 atoms, 108 k-points, bands at 1 k-point) to 13 min (108 atoms, 18 k-points, bands at 22 k-points, cell with vacuum) on 16 vCPUs, summing to 31 min.", "r²SCAN+U single point with band energies (18 atoms, 32 k-points, bands at 1 k-point, spin-polarised): 27 s on 4 vCPUs (Intel Xeon).", "HSE06 single point with band energies (18 atoms, 32 k-points, bands at 3 k-points, spin-polarised): 60 s on 16 vCPUs (AMD EPYC).", "HSE06 single point, 3 runs (spin-polarised, cell with vacuum): from 12 min to 18 min (both of those: 72 atoms, 8 k-points) on 16 vCPUs, summing to 48 min.", "HSE06 single point (108 atoms, 6 k-points, spin-polarised, cell with vacuum): 25 min on 32 vCPUs (Intel Xeon).", "Together these used 70 vCPU-hours.", "These runs were for 4 cuts of its faces together."]}}